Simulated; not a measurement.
{"material": "amorphous SiO₂/largely crystalline HfO₂ with an oxide layer of 75% Ca and 25% In", "family": "dipole layers between amorphous silica and largely crystalline hafnia", "design": {"dopant": "In", "codopant": "Ca", "share": 75}, "added_cations_1e14_per_cm2": {"Ca": 5.44, "In": 1.81}, "method": "Learned potentials made this structure. NEP89 quenched the two films, and PET-MAD relaxed them, and then, with every mass set to 25 u, melted the middle of the stack at 5000 K, held it at 3200 K for 4.5 ps, cooled it to 1400 K in 9 ps and then to 100 K, and relaxed it. r²SCAN at 500 eV (PAW, Γ point, dipole correction) then relaxed it for up to 12 steps, towards 0.12 eV/Å. Atoms tagged 0 stayed where the potentials put them, and those tagged 2 moved as one body. The undoped stacks' and crystalline oxides' values were calculated beforehand in the DFT code, with the same PAW files. A threshold shift is the vacuum step of a blank, which is the same stack with a layer of HfO₂, less this stack's.", "check_against_measurements": "This method missed its check: for six elements, differences between mean shifts were 0.32 V off, where 0.25 was allowed and predicting no change gives 0.44. That supports a large change's direction, and not its size. The other quantities are unchecked. No measured shift was compared for Ca. No measured shift was compared for In.", "limits": "There is no silicon channel, gate metal or fixed charge, and the layer was put at the interface by hand. The potentials have no explicit long-range electrostatics. PET-MAD's energies favour large dipoles more than r²SCAN's do, so it probably exaggerates differences between layers. The slab's free faces can set its gap. The melt's height is fixed by an assumed volume for each oxide, which the added thickness mostly repeats.", "note": "This is one small glass. Its step scatters from glass to glass by 0.6 to 1.2 V, depending on the layer, so only the mean of many is a prediction. A state's shares are as the DFT code divides it among the atoms, and another division would give other shares.", "zero_of_the_shifts": "The blank only adds HfO₂ to HfO₂, which should shift nothing, yet its vacuum step lies 0.26 ± 0.05 V from that of the stack with no layer, for an unknown cause. So the zero of these shifts is unsure by about that much, and those from the blank were mostly more negative than the measured ones.", "threshold_shift_of_all_cells_V": {"mean": -0.703, "standard_error": 0.071, "cells": 127, "mean_from_the_stack_with_no_layer": -0.442}, "r2SCAN": {"vacuum_step_hafnia_less_silica_eV": -0.345, "slab_gap_eV": 3.511, "highest_filled_state_shares": {"Si": 0.0, "O": 0.91, "Hf": 0.01, "In": 0.0, "Ca": 0.08}, "lowest_empty_state_shares": {"Si": 0.03, "O": 0.55, "Hf": 0.12, "In": 0.24, "Ca": 0.06}, "threshold_shift_V": -1.128, "largest_force_left_eV_per_angstrom": 0.104, "dopants": {"Ca": {"effective_coordination_number": 4.52, "oxygen_bond_angstrom": 2.304, "share_of_its_oxygens_on_Si": 0.45, "share_of_its_oxygens_on_Hf": 0.6}, "In": {"effective_coordination_number": 4.9, "oxygen_bond_angstrom": 2.134, "share_of_its_oxygens_on_Si": 0.3, "share_of_its_oxygens_on_Hf": 0.8}}, "Si_O_Si_bridges": 43, "oxygens_on_one_Si": 10, "O_O_bonds": 0}, "structure_from_the_learned_potentials": {"cell_angstrom": [10.5, 10.5, 29.0], "elements": "Si Si O O O O O Si O O Si O O O Si O O O Si O O Si Si O O O O Si O O O O Si O Si O Si O Si O O O O O Si O Si Si Si O O Si Si O O O O O O Si O O O O O Si O Si Si O Si O O O O Hf O Hf Hf Hf O O O O O O Hf Hf Hf O O O Hf Hf Hf O O O O O Hf O O O O Hf Hf O O Hf O Hf O O O Hf Hf O O O Hf Hf O O Hf O Hf Hf O Hf O Hf O O O O O O O O O O O O In Ca Ca O In O Ca Ca O O O Ca O O Ca O O", "tags": "00011101010000001100100100011011000111101101111110000000010110110001011022212212211211211212211211212222111122221212121212111122212211111111222211111111111111111", "positions_angstrom": [[7.484, 8.54, 6.32], [7.099, 0.85, 6.309], [1.597, 6.34, 5.978], [2.548, 9.679, 16.027], [5.269, 4.516, 12.455], [7.449, 2.406, 15.045], [4.735, 9.194, 8.987], [0.846, 9.806, 12.757], [6.748, 2.186, 5.442], [9.4, 2.384, 11.209], [2.865, 2.581, 6.445], [6.34, 3.605, 7.553], [8.898, 7.745, 6.367], [1.711, 3.65, 6.008], [1.023, 4.974, 6.619], [5.766, 0.5, 7.208], [2.386, 6.907, 13.005], [8.765, 4.715, 13.819], [5.43, 6.338, 6.084], [4.28, 2.982, 5.805], [6.033, 2.388, 11.199], [6.027, 9.98, 8.459], [9.657, 0.68, 8.139], [0.832, 4.261, 14.156], [5.428, 6.012, 7.699], [2.886, 7.628, 7.935], [1.308, 4.886, 8.221], [3.475, 0.597, 16.021], [1.489, 6.492, 10.397], [9.919, 5.189, 6.428], [6.573, 0.362, 9.656], [10.491, 5.984, 12.363], [6.574, 5.019, 8.336], [10.076, 2.051, 8.933], [5.82, 3.424, 6.012], [1.483, 3.024, 10.331], [6.226, 0.808, 11.16], [9.53, 5.968, 19.812], [1.195, 6.975, 11.938], [6.456, 7.503, 5.654], [3.266, 1.185, 10.304], [9.992, 4.669, 9.922], [7.07, 8.876, 7.868], [0.567, 8.472, 11.917], [5.422, 3.899, 11.0], [6.369, 4.733, 9.92], [10.187, 5.419, 13.853], [3.377, 10.397, 11.274], [9.137, 0.717, 11.092], [3.097, 2.569, 8.044], [2.08, 8.963, 5.849], [1.762, 10.338, 6.679], [2.645, 7.499, 6.33], [8.332, 1.097, 7.329], [2.472, 10.2, 8.123], [7.482, 9.965, 5.508], [10.321, 6.966, 8.378], [2.827, 9.073, 10.446], [4.007, 6.961, 5.641], [0.53, 5.8, 9.311], [2.342, 10.429, 12.521], [2.395, 1.121, 5.924], [9.335, 10.438, 9.639], [3.974, 3.727, 10.244], [0.201, 0.15, 7.008], [9.241, 6.435, 7.257], [7.943, 5.784, 7.948], [10.382, 3.104, 10.086], [3.154, 8.936, 8.857], [7.694, 0.49, 11.857], [2.933, 2.641, 9.673], [5.884, 4.93, 5.356], [5.612, 4.154, 21.628], [5.614, 7.654, 21.621], [8.14, 0.661, 21.822], [0.137, 7.63, 19.478], [8.137, 7.659, 21.819], [4.355, 0.654, 23.205], [5.413, 0.775, 19.33], [9.605, 4.156, 23.217], [2.885, 7.651, 21.812], [6.663, 0.447, 17.746], [0.993, 2.41, 19.966], [0.365, 0.667, 21.623], [6.909, 8.58, 15.173], [1.583, 5.943, 19.882], [4.357, 4.152, 23.21], [0.479, 0.306, 16.032], [2.812, 9.329, 18.202], [5.645, 2.406, 23.585], [4.301, 9.385, 19.587], [0.361, 4.154, 21.634], [9.606, 7.657, 23.206], [8.137, 9.605, 18.379], [8.068, 5.797, 18.299], [3.206, 2.4, 23.639], [4.138, 7.696, 17.495], [9.098, 0.956, 18.578], [0.397, 9.409, 23.568], [4.346, 2.486, 19.241], [1.774, 9.405, 22.1], [0.363, 7.653, 21.623], [2.889, 0.657, 21.814], [3.207, 9.402, 23.626], [1.672, 4.196, 18.016], [0.213, 0.569, 19.584], [5.547, 3.992, 19.517], [6.656, 4.301, 17.909], [8.456, 5.912, 23.638], [9.609, 0.658, 23.208], [5.616, 0.664, 21.626], [1.77, 2.404, 22.113], [1.603, 9.334, 19.958], [5.645, 9.405, 23.572], [2.563, 5.495, 16.02], [7.022, 5.907, 22.11], [0.29, 4.282, 19.488], [8.137, 4.158, 21.831], [1.172, 0.135, 17.885], [3.207, 5.907, 23.636], [5.412, 7.646, 19.504], [7.024, 9.409, 22.109], [9.172, 9.846, 16.366], [10.336, 6.692, 14.897], [5.844, 7.268, 16.161], [4.346, 5.772, 19.206], [4.354, 7.652, 23.2], [1.769, 5.902, 22.113], [8.458, 9.408, 23.637], [2.73, 5.96, 17.995], [0.396, 5.909, 23.584], [7.021, 2.408, 22.115], [3.954, 0.461, 17.606], [0.583, 9.626, 14.33], [6.81, 9.438, 19.975], [6.776, 2.351, 19.996], [6.806, 5.959, 19.979], [9.235, 7.624, 17.878], [9.547, 9.31, 19.815], [9.388, 4.215, 18.036], [8.458, 2.407, 23.644], [5.645, 5.906, 23.577], [0.397, 2.404, 23.587], [2.886, 4.153, 21.828], [8.843, 7.833, 15.724], [1.933, 7.621, 15.179], [3.452, 5.101, 13.721], [4.961, 10.442, 11.737], [1.314, 3.595, 16.079], [10.215, 0.348, 12.242], [6.683, 0.354, 15.303], [8.069, 2.516, 17.285], [2.269, 1.699, 15.8], [6.734, 7.763, 18.038], [1.538, 7.634, 17.859], [9.238, 2.547, 13.794], [7.571, 6.131, 16.225], [10.228, 2.113, 15.831], [6.698, 4.483, 14.491], [4.613, 0.684, 14.964], [5.054, 6.018, 14.948]]}, "structure_after_r2SCAN": {"cell_angstrom": [10.5, 10.5, 29.0], "elements": "Si Si O O O O O Si O O Si O O O Si O O O Si O O Si Si O O O O Si O O O O Si O Si O Si O Si O O O O O Si O Si Si Si O O Si Si O O O O O O Si O O O O O Si O Si Si O Si O O O O Hf O Hf Hf Hf O O O O O O Hf Hf Hf O O O Hf Hf Hf O O O O O Hf O O O O Hf Hf O O Hf O Hf O O O Hf Hf O O O Hf Hf O O Hf O Hf Hf O Hf O Hf O O O O O O O O O O O O In Ca Ca O In O Ca Ca O O O Ca O O Ca O O", "tags": "00011101010000001100100100011011000111101101111110000000010110110001011022212212211211211212211211212222111122221212121212111122212211111111222211111111111111111", "positions_angstrom": [[7.484, 8.54, 6.32], [7.099, 0.85, 6.309], [1.597, 6.34, 5.978], [2.636, 9.428, 15.987], [5.362, 4.44, 12.454], [7.562, 2.167, 15.043], [4.735, 9.194, 8.987], [0.904, 9.707, 12.742], [6.748, 2.186, 5.442], [9.468, 2.316, 11.23], [2.865, 2.581, 6.445], [6.34, 3.605, 7.553], [8.898, 7.745, 6.367], [1.711, 3.65, 6.008], [1.023, 4.974, 6.619], [5.766, 0.5, 7.208], [2.445, 6.756, 12.998], [8.827, 4.526, 13.782], [5.43, 6.338, 6.084], [4.28, 2.982, 5.805], [6.092, 2.354, 11.144], [6.027, 9.98, 8.459], [9.657, 0.68, 8.139], [0.881, 4.053, 14.083], [5.428, 6.012, 7.699], [2.886, 7.628, 7.935], [1.308, 4.886, 8.221], [3.577, 0.331, 15.975], [1.515, 6.428, 10.387], [9.919, 5.189, 6.428], [6.612, 0.338, 9.643], [10.535, 5.871, 12.353], [6.574, 5.019, 8.336], [10.076, 2.051, 8.933], [5.82, 3.424, 6.012], [1.509, 3.018, 10.321], [6.268, 0.776, 11.15], [9.622, 5.686, 19.777], [1.245, 6.861, 11.948], [6.456, 7.503, 5.654], [3.294, 1.174, 10.296], [9.989, 4.641, 9.916], [7.07, 8.876, 7.868], [0.656, 8.371, 11.9], [5.474, 3.862, 10.985], [6.395, 4.727, 9.913], [10.251, 5.226, 13.817], [3.405, 10.387, 11.268], [9.184, 0.661, 11.092], [3.097, 2.569, 8.044], [2.08, 8.963, 5.849], [1.762, 10.338, 6.679], [2.645, 7.499, 6.33], [8.332, 1.097, 7.329], [2.472, 10.2, 8.123], [7.482, 9.965, 5.508], [10.321, 6.966, 8.378], [2.843, 9.068, 10.442], [4.007, 6.961, 5.641], [0.521, 5.782, 9.313], [2.364, 10.415, 12.508], [2.395, 1.121, 5.924], [9.371, 10.409, 9.62], [4.016, 3.705, 10.242], [0.201, 0.15, 7.008], [9.241, 6.435, 7.257], [7.943, 5.784, 7.948], [10.404, 3.082, 10.101], [3.154, 8.936, 8.857], [7.73, 0.442, 11.84], [2.961, 2.632, 9.674], [5.884, 4.93, 5.356], [5.695, 3.855, 21.594], [5.697, 7.356, 21.588], [8.222, 0.362, 21.788], [0.232, 7.341, 19.448], [8.219, 7.36, 21.785], [4.438, 0.356, 23.172], [5.509, 0.491, 19.294], [9.688, 3.858, 23.184], [2.968, 7.352, 21.779], [6.77, 0.157, 17.718], [1.098, 2.12, 19.926], [0.448, 0.368, 21.59], [6.973, 8.336, 15.142], [1.674, 5.653, 19.838], [4.44, 3.854, 23.177], [0.572, 0.084, 16.031], [2.917, 9.052, 18.164], [5.728, 2.108, 23.551], [4.402, 9.095, 19.544], [0.444, 3.856, 21.6], [9.688, 7.359, 23.172], [8.245, 9.322, 18.376], [8.151, 5.502, 18.282], [3.289, 2.102, 23.606], [4.205, 7.41, 17.448], [9.222, 0.662, 18.542], [0.48, 9.11, 23.534], [4.435, 2.189, 19.203], [1.856, 9.106, 22.067], [0.446, 7.354, 21.59], [2.972, 0.359, 21.781], [3.289, 9.104, 23.592], [1.726, 3.941, 17.958], [0.327, 0.278, 19.554], [5.626, 3.698, 19.483], [6.723, 4.027, 17.865], [8.538, 5.614, 23.605], [9.692, 0.36, 23.175], [5.699, 0.366, 21.592], [1.852, 2.106, 22.08], [1.705, 9.04, 19.916], [5.728, 9.107, 23.539], [2.652, 5.225, 15.977], [7.104, 5.608, 22.077], [0.378, 3.984, 19.452], [8.22, 3.859, 21.797], [1.303, -0.116, 17.859], [3.29, 5.609, 23.603], [5.5, 7.353, 19.488], [7.107, 9.11, 22.076], [9.276, 9.579, 16.342], [10.419, 6.466, 14.892], [5.933, 7.025, 16.144], [4.429, 5.484, 19.175], [4.437, 7.353, 23.167], [1.852, 5.603, 22.079], [8.541, 9.109, 23.603], [2.814, 5.687, 17.97], [0.478, 5.61, 23.551], [7.104, 2.11, 22.082], [4.072, 0.171, 17.551], [0.663, 9.467, 14.302], [6.908, 9.148, 19.942], [6.871, 2.064, 19.941], [6.894, 5.665, 19.945], [9.319, 7.352, 17.857], [9.651, 9.024, 19.8], [9.442, 3.904, 18.045], [8.54, 2.108, 23.611], [5.728, 5.607, 23.544], [0.48, 2.106, 23.554], [2.968, 3.855, 21.794], [8.91, 7.581, 15.718], [2.004, 7.383, 15.204], [3.545, 4.945, 13.7], [4.992, 10.423, 11.716], [1.447, 3.35, 15.995], [10.243, 0.226, 12.231], [6.79, 0.108, 15.291], [8.134, 2.222, 17.306], [2.382, 1.442, 15.751], [6.813, 7.48, 18.016], [1.627, 7.355, 17.811], [9.345, 2.365, 13.818], [7.659, 5.875, 16.201], [10.343, 1.891, 15.823], [6.782, 4.245, 14.536], [4.715, 0.386, 14.91], [5.134, 5.774, 14.956]]}, "run_times": ["melt and quench of 2 cells with the learned potential PET-MAD, 64 runs (161 atoms): 2,178 to 7,550 s each on 4 vCPUs (AMD EPYC, Intel Xeon).", "r²SCAN relaxation, 127 runs (161 atoms): 115 to 838 s each on 16 vCPUs (AMD EPYC, Intel Xeon).", "HSE06 single point, 4 runs (161 atoms): 594 to 730 s each on 16 vCPUs (AMD EPYC)."]}